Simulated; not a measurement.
{"formula": "LaTi3O7", "space_group": "P2_1/m", "property": "effective masses", "method": {"name": "r²SCAN+U without spin–orbit coupling or phonons, as the bare bands' conductivity masses, averaged over each edge's carriers at 300 K", "program": "The DFT code and BoltzTraP2 26.3.1"}, "notes": ["A carrier's mass is the harmonic mean over directions.", "The distance to the next band is the least at one k-point, among the states within 0.1 eV of the edge.", "The masses are averaged over magnetic domains.", "The moments are held in their order, which a real crystal may have lost at 300 K. Another order, even of nearly the same energy, can halve or double a heavy mass.", "Values are capped at 50 mₑ. A heavier mass is only rough, and the interpolation's noise can make it far too light.", "These masses can depend strongly on the U, and with the same U two codes differed by a quarter in one of our tests. Real carriers in such a crystal may hop as small polarons, which are left out.", "The remaining notes are on the crystal's structure and ground state.", "r²SCAN+U can choose the wrong magnetic order, or give one to a crystal that really has none.", "A U can give moments to a compound with one d electron that really has none, as it does the metal SrVO₃, and VO₂, whose ions really pair."], "caution": "Some of these results are doubtful; see the notes after them.", "values": {"electron_mass_mₑ": 4.4, "electron_masses_by_direction_mₑ": {"along b": 1.8, "at 6° from the normal to the ab plane": 12, "at 6° from a": 25}, "electron_density_of_states_mass_mₑ": 6.3, "effective_density_of_conduction_states_at_300_K_per_cm3": 4e+20, "distance_to_the_next_conduction_band_of_its_spin_eV": 0.0, "hole_mass_mₑ": 14, "hole_masses_by_direction_mₑ": {"along b": 6.0, "at 16° from a": 30, "at 16° from the normal to the ab plane": "over 50"}, "hole_density_of_states_mass_mₑ": 11, "effective_density_of_valence_states_at_300_K_per_cm3": 9.5e+20, "distance_to_the_next_valence_band_of_its_spin_eV": 0.0}, "structure": {"cell": {"a": 6.494, "b": 3.9, "c": 10.499, "beta": 96.39}, "sites": [["La", "2e", 0.0025, 0.25, 0.1612], ["Ti", "2e", 0.2527, 0.25, 0.6527], ["Ti", "2e", 0.5431, 0.25, 0.896], ["Ti", "2e", 0.6946, 0.25, 0.5528], ["O", "2e", 0.2405, 0.25, 0.8364], ["O", "2e", 0.3627, 0.25, 0.4834], ["O", "2e", 0.4659, 0.25, 0.0777], ["O", "2e", 0.5539, 0.25, 0.7166], ["O", "2e", 0.7708, 0.25, 0.3644], ["O", "2e", 0.8405, 0.25, 0.937], ["O", "2e", 0.9485, 0.25, 0.6527]], "relaxed_in": "r²SCAN+U (U = 1.4 eV on Ti)", "starting_structure": "a guess, made by putting other elements into another crystal's structure, and relaxing or resizing it with learned potentials"}, "ground_state": {"method": "r²SCAN+U", "program": "dft", "energy_above_hull_meV_per_atom": 12, "magnetic_order": "antiferromagnetic"}, "notes_on_the_results": {"notes": ["Holes: 5.96 mₑ along b, 30.1 at 16° from a and 63 at 16° from the normal to the ab plane, with a harmonic mean of 13.8. Their density-of-states mass, with all bands and valleys, is 11.3 mₑ. At the edge's own wavevector, the next band of its spin lies 0.08 eV lower. Among the states within 0.1 eV of the edge, that vertical distance falls to zero.", "The gap of these bands, 0.72 eV, is well under HSE06's, 1.31, but HSE06 can overstate the gaps of such compounds, so either may be the nearer.", "The magnetic cell is twice as large as the crystal's primitive cell. That folds the bands, so the next band can be the same one, brought from another wavevector."], "on_the_method": {"known_error": "We have no test on magnets or on bands as narrow as its electrons' and holes', whose masses depend strongly on the functional and the U, and whose real carriers often hop as small polarons."}}, "run_times": {"this_property": ["r²SCAN+U single point with band energies, 6 runs (44 atoms, 75 k-points, spin-polarised): from 95 s (bands at 1 k-point) to 6.9 min (bands at 320 k-points) on 16 vCPUs (AMD EPYC), summing to 26 min.", "BoltzTraP2, band interpolation and Boltzmann transport (44 atoms, 18 bands, 552 irreducible k-points): 8 s on 4 vCPUs (AMD EPYC).", "Together these used 6.9 vCPU-hours."]}}